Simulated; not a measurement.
{"formula": "Ti5ZnAl3", "space_group": "P6_3/mcm", "property": "magnetic ground state among collinear orders", "method": {"name": "r²SCAN", "program": "dft", "known_error": "On metals with no moment on V to Ni or in an f shell in our tests, it told rightly whether a magnet has a net moment or is an antiferromagnet in 4 of 7, gave moments to 7 of 18 that have no magnetic order, and made weak magnets' moments several times too large. Its competing phases and elements may have used any of our builds. Put on one zero, their energies agreed within 0.13 meV per atom in nine of ten, but about one magnetic run in fifty ended in another state."}, "notes": ["The moments are spins alone, and a site's is that within a sphere whose radius is about 0.4 of its atom's shortest bond.", "A label such as Ti1 counts that element's sites, in the structure's order."], "caution": "Some of these results are doubtful; see the notes after them.", "values": {"magnetic_order": "antiferromagnetic", "kind_of_order_is_decided_in_this_method": true, "net_moment_μB_per_formula_unit": 0.0, "site_moments_μB": {"Ti1": [0.39, -0.39]}, "list_of_orders": [{"order": "the ground state's order (spins opposed in none of the Ti1–Ti1 pairs at 2.71 Å and all at 4.55 Å)", "energy_meV_per_magnetic_atom": -4.6}, {"order": "spins opposed in none of the Ti1–Ti1 pairs at 2.71 Å and 2/3 at 4.55 Å", "energy_meV_per_magnetic_atom": -4.0}, {"order": "spins opposed in none of the Ti1–Ti1 pairs at 2.71 Å and 1/3 at 4.55 Å", "energy_meV_per_magnetic_atom": -0.7}, {"order": "parallel spins", "energy_meV_per_magnetic_atom": 0}]}, "structure": {"cell": {"a": 7.869, "c": 5.423}, "sites": [["Ti", "4d", "1/3", "2/3", 0], ["Ti", "6g", 0.3003, 0, 0.25], ["Zn", "2b", 0, 0, 0], ["Al", "6g", 0.6356, 0, 0.25]], "relaxed_in": "r²SCAN", "starting_structure": "a calculated one from the Alexandria database"}, "ground_state": {"method": "r²SCAN", "program": "dft", "energy_above_hull_meV_per_atom": 29}, "notes_on_the_results": {"notes": ["By their coarse meshes of k-points, the list's energies can be several meV off.", "Spins are parallel out to 2.71 Å, and opposed in all of the Ti1–Ti1 pairs at 4.54 Å and in all at 5.29 Å. The spins form alternating (100) layers, 2.3 to 4.5 Å apart. DFT often gives a metal weak moments that the real one lacks, so this one's may not be real.", "This is the lowest state found from 14 collinear starts. The list's distances and energies, per magnetic atom, are from rougher runs with fewer k-points, on the structure relaxed from parallel spins. With the two compared states relaxed and with the full k-points, this state lies 4.5 meV per magnetic atom below parallel spins. The list leaves out further states, from +13.4 up. The atoms that count as magnetic here are 2/5 of the Ti."]}}